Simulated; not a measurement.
{"formula": "CuNiF4", "space_group": "Pc", "property": "a calculation that gave no result", "of": {"calculation": "magnetocrystalline anisotropy", "settings": {"functional": "r2SCAN", "self-consistent": false}}, "method": {"name": "magnetocrystalline anisotropy, for the crystal as relaxed in r²SCAN+U (U = 3 eV on Cu and 2.4 eV on Ni)", "program": "dft"}, "notes": ["The remaining notes are on the crystal's structure and ground state.", "In our tests on five chlorides and bromides, the gap in r²SCAN with a U was up to 1.5 eV too narrow. We have tested no fluoride, whose gap may be several eV too narrow.", "r²SCAN+U can choose the wrong magnetic order, or give one to a crystal that really has none.", "Where Cu is beyond divalent, the gap and the moments can be false: r²SCAN with a U gave both to LaCuO₃, whose films are paramagnetic metals (Wang et al., arXiv:2504.07369, 2025).", "With a U, an order of the d orbitals can distort a crystal far more than it really does."], "structure": {"cell": {"a": 5.149, "b": 4.557, "c": 5.684, "beta": 93.23}, "sites": [["Cu", "2a", 0, 0.2504, 0], ["Ni", "2a", 0.4966, 0.2475, 0.7056], ["F", "2a", 0.1726, 0.0078, 0.712], ["F", "2a", 0.3313, 0.4812, 0.9618], ["F", "2a", 0.6667, 0.0101, 0.973], ["F", "2a", 0.8268, 0.4779, 0.7596]], "relaxed_in": "r²SCAN+U (U = 3 eV on Cu and 2.4 eV on Ni)", "starting_structure": "a calculated one from the Alexandria database"}, "ground_state": {"method": "r²SCAN+U", "program": "dft", "energy_above_hull_meV_per_atom": 17, "magnetic_order": "antiferromagnetic"}, "notes_on_the_results": {"notes": ["The anisotropy is not settled, since the spins' response to spin–orbit coupling comes out unstable. An unstable response may be the method's fault, or the calculated collinear order may be no minimum.", "The remaining notes are on the crystal's structure and ground state.", "The crystal's relaxation began in space group Pnc2 with 12 atoms in the primitive cell, and didn't keep that symmetry.", "Another structure of this formula, one built by analogy with a form of LiCoF₄, in space group P2_1/c, lies 16 meV per atom below the crystal."]}, "run_times": {"this_calculation": ["r²SCAN single point with force-theorem magnetic anisotropy, stopped by an error, 3 runs (12 atoms, 80 k-points, spin-polarised): 47 to 64 s each on 16 vCPUs (AMD EPYC), summing to 2.9 min."]}}